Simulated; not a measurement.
{"step": "Si• + NH₃ → Si–NH₂ + H", "site": "a dangling bond on Si, backed by two N and one O", "place": "1.9 Å into the amorphous Si₄O₅N₂ from interface 1, Si(001) under Si₄O₅N₂", "stack": "Si₄O₅N₂ on Si(001)", "series": ["a molecule that passivates one dangling bond and frees an H atom (at H150, a dangling bond on Si, backed by two N and one O) in a stack of Si₄O₅N₂ on Si(001), by the molecule", "the step X• + NH₃ → X–NH₂ + H (X is the site's own atom), at the dangling bonds in a stack of Si₄O₅N₂ on Si(001)"], "model": "The clean cell has 236 atoms and is 11.5 × 11.5 Å in the plane. It repeats 18 Å of Si and 11 Å of amorphous Si₄O₅N₂, with no vacuum. In the plane the Si has r²SCAN's lattice constant (a = 5.444 Å). The film is one small, fully bonded network of about 2.4 g/cm³, which stands in for the glass. The channel's atoms with one, two and three bonds to O or N number 4, 4 and 1 at interface 1, and 4, 5 and 3 at interface 2. The cell is one of 48 networks that were annealed by switching bonds under a model of springs, with six H atoms on chosen sorts of site. The learned potential PET-MAD relaxed the lowest, and r²SCAN chose among eight for a low energy, a clean gap, a small field in the channel and a usual density. The cell was aged until 47 anneals and pushes with PET-MAD proposed nothing that r²SCAN put 0.01 eV lower. r²SCAN then relaxed its atoms and its period. A real interface has many local structures, and this is only one.", "method": "Plane-wave PAW DFT in our DFT code, with waves that fade out about a cutoff of 510 eV and end at 561, the one k-point (¼, ¼, ¼) and 0.01 eV of Gaussian smearing. A model of springs sketched routes for this step, with its possible partners and the sides from which they meet. PET-MAD and another learned potential followed those, and proposed 5 routes. The meta-GGA r²SCAN took a single point at each one's top, and relaxed the ends of each, with all atoms free in a fixed lattice. It ran a climbing-image nudged elastic band of five inner images on 1 of them. The screened hybrid HSE06 then relaxed that route's ends and band again. The values in the double range-separated hybrid HISS and the long-range corrected hybrid LC-ωPBE are single points on HSE06's structures. The values in r²SCAN+rVV10 and the GGA RPBE are single points on r²SCAN's structures. The periodic images of each stage's fitted dipole are removed by this study's own model of layered dielectrics. Every functional's start, top and end were solved with a search for lower electronic states. This is one step at one site of one model, and another mechanism can be lower. The energies have no vibrations, tunnelling or temperature.", "known_errors": "Against 10 measured activation energies of H₂'s reaction with dangling bonds and of the H's loss, with zero-point terms, HSE06 was 0.35 eV off on average (16% of their size). That missed our marks, but beat predicting no change between like cases. The others' mean misses were: HISS 0.36 eV (17%), r²SCAN 0.39 eV (18%). At the Si and Ge of a channel, its barriers counted from H₂ in the gas were on average 0.33 eV too low (21%), and its energies to free an H atom 0.48 eV too high (18%). Some of the measured barriers count from H₂ dissolved in the oxide, which could move that first error by 0.1 eV (6%) either way. Those are all in Si, SiGe, SiC or SiO₂, and no other material's, passivant's or step's energy was checked. In 162 cases drawn at random, a wider search from another seed found a top over 0.1 eV lower in r²SCAN for 11, by up to 1.05 eV (65% of its barrier). In 124 cases, VASP's r²SCAN barrier on the same structures differed by 0.01 eV on average (0.9%). A site alone was relaxed once from the clean stack's structure, with no search for lower forms. ", "notes": ["In HSE06 and r²SCAN the step between the relaxed ends differs from its name, as Si149–N237 is bonded at both ends.", "In HSE06 and r²SCAN the H that is given off ends bonded to Si111, and not as a free atom.", "In HSE06, HISS, LC-ωPBE, r²SCAN, r²SCAN+rVV10 and RPBE the start has an electron in the stack's own bands, or on atoms further from the site. Its energy then may depend on this thin cell, so no barrier or reaction energy uses it."], "conventions": "The reaction energy is the end's less the start's. Each is this route's own local minimum, with the reactants or the products side by side, and their lowest form can lie well under it. Atoms keep their numbers in the clean stack, but for added ones and the site's own H, which follow those, and z runs across the layers. Each near atom is given in one periodic image, so a bond may cross the cell's edge. An IAO charge is an atom's charge in our DFT code's intrinsic atomic orbitals.", "bonds_in_HSE06": {"broken": ["Si102–Si111", "N237–H240"], "formed": ["Si111–H240"]}, "reverse_barrier_eV": {"HSE06": 1.22, "HISS": 1.52, "LC-ωPBE": 1.56, "r²SCAN": 1.18, "r²SCAN+rVV10": 1.15, "RPBE": 0.9}, "eV over the neutral dangling bond alone and NH₃ in the gas": {"top": {"HSE06": 0.4, "HISS": 0.5, "LC-ωPBE": 0.59, "r²SCAN": 0.16, "r²SCAN+rVV10": -0.1, "RPBE": 0.75}, "end": {"HSE06": -0.82, "HISS": -1.01, "LC-ωPBE": -0.97, "r²SCAN": -1.02, "r²SCAN+rVV10": -1.25, "RPBE": -0.15}}, "paths": {"HSE06": {"distance_along_it_angstrom": [0.0, 1.23, 2.41, 3.25, 4.15, 4.98, 5.93], "uncorrected_energy_eV": [0.0, 0.34, 1.64, 0.76, 0.48, 0.42, 0.41], "lengths_angstrom": {"Si102–Si111": [2.4, 2.4, 2.45, 2.6, 2.89, 2.93, 2.95], "Si111–H240": [3.67, 3.02, 1.87, 1.5, 1.49, 1.48, 1.49], "Si149–N237": [1.87, 1.89, 1.77, 1.68, 1.68, 1.68, 1.68], "N237–H240": [1.02, 1.02, 1.55, 2.63, 3.22, 3.38, 3.47]}}, "r²SCAN": {"distance_along_it_angstrom": [0.0, 0.93, 1.74, 2.54, 3.54, 4.58, 5.49], "uncorrected_energy_eV": [0.0, 0.15, 0.58, 1.52, 0.55, 0.34, 0.33], "lengths_angstrom": {"Si102–Si111": [2.4, 2.4, 2.41, 2.45, 2.67, 2.89, 2.9], "Si111–H240": [3.69, 3.25, 2.79, 1.92, 1.5, 1.48, 1.49], "Si149–N237": [1.87, 1.88, 1.89, 1.77, 1.68, 1.68, 1.68], "N237–H240": [1.03, 1.02, 1.02, 1.52, 2.76, 3.2, 3.38]}}}, "hydrogen's_vibrations_in_r²SCAN": {"moving_atoms_with_all_others_held": ["H240"], "harmonic_modes_per_cm": {"start": [1156, 1205, 3269], "top": ["1103i", 853, 1173], "end": [524, 763, 2136]}, "zero_point_energy_to_add_eV": {"barrier": {"H": -0.223, "D": -0.158}, "reverse_barrier": {"H": -0.087, "D": -0.061}, "reaction_energy": {"H": -0.137, "D": -0.097}}}, "rates": {"about": "Estimates as (kT/h) exp(−barrier/kT), with any zero-point term above, and with no entropy or tunnelling. They are for atoms that already lie as at that end, so the supply of a reactant isn't in them. A barrier under 0.15 eV has none, nor has a path with no top between its ends, or an end that is held or that lies over a dip. The isotope ratio is from the harmonic partition functions of the modes above. An error of 0.1 eV is a factor of 18 at 125 °C, and of 6 at 400 °C.", "reverse at 125 °C": {"log10_per_second": {"HSE06": -1.4, "HISS": -5.2, "LC-ωPBE": -5.7, "r²SCAN": -0.9, "r²SCAN+rVV10": -0.5, "RPBE": 2.6}, "spread_in_decades": 8.3, "rate_over_that_with_D_for_every_moving_H": 2.4}, "reverse at 400 °C": {"log10_per_second": {"HSE06": 4.7, "HISS": 2.4, "LC-ωPBE": 2.1, "r²SCAN": 5.0, "r²SCAN+rVV10": 5.2, "RPBE": 7.1}, "spread_in_decades": 5.0, "rate_over_that_with_D_for_every_moving_H": 1.8}}, "electrons_in_HSE06": {"gap of Si, eV": 1.13, "start": {"iao_charges": {"N237": -0.73, "H238": 0.37, "H239": 0.35, "H240": 0.36, "Si149": 1.61}, "hirshfeld_spins": {"Si110": 0.01, "Si82": 0.01, "Si111": 0.01, "Si66": 0.01}}, "top": {"iao_charges": {"N237": -0.81, "H238": 0.35, "H239": 0.34, "H240": 0.09, "Si149": 1.59}, "hirshfeld_spins": {"H240": 0.19, "Si111": 0.17, "N237": 0.17, "Si102": 0.11}, "localised orbitals over the valence edge of Si": [{"eV": -0.02, "spin": "up", "filling": 1.0, "largest_shares": {"H240": 0.12, "Si102": 0.11, "Si107": 0.08, "Si111": 0.08}}, {"eV": 1.23, "spin": "down", "filling": 0.0, "largest_shares": {"H240": 0.2, "Si111": 0.12, "Si102": 0.11, "N237": 0.09}}]}, "end": {"iao_charges": {"N237": -0.97, "H238": 0.32, "H239": 0.32, "H240": -0.11, "Si149": 1.59}, "hirshfeld_spins": {"Si102": 0.42, "Si111": 0.11}, "localised orbitals over the valence edge of Si": [{"eV": -2.25, "spin": "down", "filling": 1.0, "largest_shares": {"N237": 0.24}}, {"eV": 0.07, "spin": "up", "filling": 1.0, "largest_shares": {"Si102": 0.28, "H240": 0.07, "Si83": 0.05, "Si111": 0.05}}, {"eV": 1.3, "spin": "down", "filling": 0.0, "largest_shares": {"Si102": 0.3, "H240": 0.07, "Si111": 0.06, "Si95": 0.05}}]}}, "ends_in_HSE06": {"start": [{"atom": "N237", "bonds_angstrom": {"H238": 1.022, "H240": 1.024, "H239": 1.028, "Si149": 1.873}, "bond_angles_degrees": [104.9, 106.3, 106.6, 107.2, 109.2, 121.8]}, {"atom": "H238", "bonds_angstrom": {"N237": 1.022}}, {"atom": "H239", "bonds_angstrom": {"N237": 1.028}}, {"atom": "H240", "bonds_angstrom": {"N237": 1.024}}, {"atom": "Si149", "bonds_angstrom": {"O197": 1.598, "N126": 1.708, "N128": 1.743, "N237": 1.873}, "bond_angles_degrees": [91.0, 105.9, 110.2, 111.2, 114.8, 122.4]}], "end": [{"atom": "N237", "bonds_angstrom": {"H239": 1.004, "H238": 1.006, "Si149": 1.681}, "bond_angles_degrees": [110.9, 115.7, 129.3]}, {"atom": "H238", "bonds_angstrom": {"N237": 1.006}}, {"atom": "H239", "bonds_angstrom": {"N237": 1.004}}, {"atom": "H240", "bonds_angstrom": {"Si111": 1.487}}, {"atom": "Si149", "bonds_angstrom": {"O197": 1.602, "N237": 1.681, "N128": 1.752, "N126": 1.755}, "bond_angles_degrees": [104.4, 104.5, 106.7, 107.3, 115.5, 117.2]}]}, "near_atoms_in_HSE06_angstrom": {"start": {"H240": [-0.11, 0.38, 1.56], "N237": [0.68, -0.17, 1.91], "Si111": [0.76, 0.08, -1.99], "H238": [0.52, -1.14, 1.64], "H239": [0.66, -0.09, 2.94], "O197": [1.35, 0.31, -0.43], "Si149": [2.19, 0.36, 0.92], "O223": [-1.6, 1.94, 0.8], "O205": [0.99, -2.74, -0.47], "Si102": [-1.31, 0.76, -2.99], "Si160": [-0.62, 3.25, 0.75], "O207": [0.33, 3.42, -0.57], "O215": [0.37, 2.96, 2.02], "N126": [2.75, 1.94, 1.25], "Si169": [-3.23, 1.66, 0.85], "N128": [3.43, -0.81, 1.29], "Si110": [-3.34, 0.15, -1.92], "Si175": [1.97, 3.05, 2.28], "O190": [0.63, 0.72, 4.54], "O196": [3.0, 0.01, 3.68], "N136": [4.25, -1.29, -1.42], "Si178": [4.66, -0.72, 0.1], "N131": [4.65, 0.91, -0.41], "Si165": [4.34, 2.23, 0.6], "Si179": [3.98, -1.05, 2.91], "O218": [2.28, 2.59, 3.81], "Si161": [2.23, 1.14, 4.53], "Si170": [-0.31, 0.8, 5.89]}, "top, those over 0.1 Å from the start": {"H240": [0.0, 0.0, 0.0], "N237": [0.64, -0.11, 1.41], "Si111": [0.68, 0.09, -1.74], "H239": [0.12, 0.44, 2.08], "O197": [2.02, 0.24, -0.7], "Si149": [2.28, 0.32, 0.88], "N128": [3.54, -0.82, 1.3], "N136": [4.35, -1.29, -1.42], "N131": [4.76, 0.93, -0.41]}, "end, those over 0.1 Å from the start": {"H240": [-0.32, 0.87, -1.19], "N237": [0.83, -0.2, 1.9], "Si111": [0.83, 0.09, -1.71], "H238": [-0.01, -0.2, 1.35], "O197": [1.88, 0.01, -0.46], "Si149": [2.24, 0.23, 1.09], "Si102": [-1.57, 0.74, -3.28], "N128": [3.62, -0.81, 1.37], "O196": [3.09, -0.02, 3.73], "Si178": [4.76, -0.7, 0.13], "N131": [4.77, 0.93, -0.42], "Si179": [4.08, -1.08, 2.97]}}, "run_times": ["r²SCAN relaxation in our DFT code (236 atoms): 60 s on 16 vCPUs (AMD EPYC).", "r²SCAN single point with a search for lower states in our DFT code, 5 runs (235 to 239 atoms): 93 to 1,171 s each on 16 vCPUs (AMD EPYC, Intel Xeon).", "sketches of the reaction's routes from a model of springs: 3 s on 2 vCPUs (AMD EPYC).", "searches for saddles and their ends with a learned potential, and not DFT (239 atoms): 168 s on one shared H100.", "r²SCAN single point in our DFT code, 5 runs (239 atoms): 57 to 190 s each on 16 vCPUs (AMD EPYC, Intel Xeon).", "r²SCAN relaxation of a reaction's end in our DFT code, 11 runs (235 to 239 atoms): 106 to 425 s each on 16 vCPUs (AMD EPYC, Intel Xeon).", "search of the reaction's routes with the learned potential PET-MAD (239 atoms): 845 s on 16 vCPUs (Intel Xeon).", "r²SCAN elastic band in our DFT code (239 atoms): 1,562 s on 16 vCPUs (AMD EPYC).", "HSE06 relaxation in our DFT code (236 atoms): 245 s on 16 vCPUs (AMD EPYC).", "HSE06 single point with a search for lower states in our DFT code, 2 runs (235 to 236 atoms): 29 s each on one H200.", "HSE06 relaxation of a reaction's end in our DFT code (239 atoms): 1,034 s on 16 vCPUs (Intel Xeon).", "HSE06 relaxation of a reaction's end in our DFT code (239 atoms): 25 s on one H100.", "HSE06 elastic band in our DFT code (239 atoms): 236 s on one H100.", "HSE06 single point with a search for lower states in our DFT code, 3 runs (239 atoms): 33 to 38 s each on one H100.", "HSE06 relaxation of a reaction's end in our DFT code (235 atoms): 21 s on one H200.", "HISS single point with a search for lower states in our DFT code, 3 runs (239 atoms): 44 to 51 s each on one H100.", "HISS single point with a search for lower states in our DFT code, 2 runs (235 to 236 atoms): 48 to 49 s each on one H200.", "RPBE single point with a search for lower states in our DFT code, 5 runs (235 to 239 atoms): 75 to 443 s each on 16 vCPUs (AMD EPYC, Intel Xeon).", "r²SCAN+rVV10 single point with a search for lower states in our DFT code, 5 runs (235 to 239 atoms): 129 to 577 s each on 16 vCPUs (AMD EPYC, Intel Xeon).", "LC-ωPBE single point with a search for lower states in our DFT code, 5 runs (235 to 239 atoms): 62 to 88 s each on one H100.", "r²SCAN displacements of hydrogen in our DFT code, 3 runs (239 atoms): 503 to 1,064 s each on 16 vCPUs (Intel Xeon)."]}